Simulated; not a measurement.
{"formula": "SrCaMnTiO6", "space_group": "P2_1", "property": "orbital make-up of the electronic states", "method": {"name": "r²SCAN+U (U = 1.7 eV on Mn and 1.4 eV on Ti), with Löwdin's projections of the states", "program": "our DFT code", "known_error": "In our tests on eleven compounds of Cr to Ni, VASP's U, which acts on other orbitals than our DFT code's, gave the d states 1 to 9 points more of the valence edge, in one made the lowest empty state another band's, and moved the d states' centre up by up to 0.4 eV and the anion's p down by up to 0.6 in the five where those were compared, while another choice of orbitals often changes a share by 10 to 60% of itself."}, "notes": ["Our DFT code projects the states on free atoms' orbitals, made orthogonal by Löwdin's method, and our own script averages over energy, so counts and shares are approximate.", "A shell's centre is the mean energy of the middle 80% of its filled states, over all its element's atoms, and its marks are the means around their 10% and 90% points. Its count includes its share of the bonds, so a formally empty shell has one too.", "What a shell has below the lowest energy that is counted, as in the 2s bands of N, O and F, is left out, so its count can be short.", "Energies are from the valence-band top, and states are counted down to −12 eV. A shell may have gaps between its marks, so its centre is a mean and needn't be a level. Weight in a distant band can pull a mark far out, and the centre too.", "The U lowers the filled states of the shell that it acts on and raises the empty ones, so these figures depend on its size.", "The shares of the highest filled and the lowest empty state are means over any states that are degenerate with them. Those within 0.3 eV can differ, since a flatter band nearby can outweigh that state.", "The rest of the states lies in shells that aren't named, such as most elements' outer s, or in no orbital, as between the atoms. Most metals' empty p shells aren't projected on, so their neighbours' counts and shares take in part of that weight.", "The empty d shells of Sr and Ca are projected on for the shares, and not for the counts.", "The d shells of Sr and Ca are wide enough to take in part of the neighbours' states, so their weight in the filled states can be too high.", "The remaining notes are on the crystal's structure and ground state.", "In our tests on oxides, the gap in r²SCAN with a U missed measured ones by 0.5 eV on average, and was about as often too wide as too narrow.", "r²SCAN+U can choose the wrong magnetic order, or give one to a crystal that really has none."], "structure": {"cell": {"a": 5.402, "b": 5.393, "c": 7.624, "beta": 90.04}, "sites": [["Sr", "2a", 0.2471, 0, 0.0005], ["Ca", "2a", 0.2523, 0.9666, 0.4998], ["Mn", "2a", 0.2484, 0.4877, 0.2539], ["Ti", "2a", 0.2484, 0.4871, 0.745], ["O", "2a", 0.0177, 0.7631, 0.7679], ["O", "2a", 0.0239, 0.7562, 0.2323], ["O", "2a", 0.1925, 0.4976, 0.4963], ["O", "2a", 0.2898, 0.4872, 0.0034], ["O", "2a", 0.474, 0.2203, 0.2827], ["O", "2a", 0.4827, 0.2139, 0.7172]], "relaxed_in": "r²SCAN+U (U = 1.7 eV on Mn and 1.4 eV on Ti)", "starting_structure": "a calculated one from the Materials Project"}, "values": {"filled_shells": {"Mn 3d": {"electrons_per_atom": 4.8, "centre_eV": -3.94, "lower_mark_eV": -5.2, "upper_mark_eV": -1.0}, "Ti 3d": {"electrons_per_atom": 2.0, "centre_eV": -3.3, "lower_mark_eV": -4.8, "upper_mark_eV": -1.5}, "O 2p": {"electrons_per_atom": 5.1, "centre_eV": -2.26, "lower_mark_eV": -4.6, "upper_mark_eV": -0.5}}, "shares_within_0.3_eV_of_the_valence_band_top_percent": {"O 2p": 95, "Sr 4d": 1, "Ca 3d": 1, "Mn 3d": 1, "the rest": 1}, "shares_within_0.3_eV_of_the_conduction_band_bottom_percent": {"Mn 3d": 50, "Ti 3d": 22, "O 2p": 19, "the rest": 9}, "shares_of_the_highest_filled_state_percent": {"O 2p": 96, "Ca 3d": 1, "Sr 4d": 1, "the rest": 1}, "shares_of_the_lowest_empty_state_percent": {"Mn 3d": 51, "Ti 3d": 25, "O 2p": 14, "the rest": 10}}, "ground_state": {"method": "r²SCAN+U", "program": "our DFT code", "energy_above_hull_meV_per_atom": 12, "magnetic_order": "antiferromagnetic"}, "run_times": {"this_property": ["Our DFT code, r²SCAN+U single point with density of states, 2 runs (40 atoms, 4×4×4 k-mesh, 8×8×8 k-mesh for the density of states, spin-polarised): 7.7 to 8.8 min each on 16 vCPUs (AMD EPYC).", "Of these, the runs added for the analysis of the shells (methods run: r²SCAN+U) used 2.4 vCPU-hours.", "Of these, the runs added for the analysis of the band edges (methods run: r²SCAN+U) used 2.1 vCPU-hours.", "A calculation may also rest on runs that weren't added for it."]}}